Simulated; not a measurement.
{"formula": "Ba2YPt4Sn3", "space_group": "P-4m2", "property": "optical response and colour of a metal", "method": {"name": "r²SCAN", "program": "dft", "known_error": "In our tests on 21 metals, its reflectance near 633 nm missed the measured one by 4 percentage points in the median, but by 19 to 28 in copper, TiN and AuAl₂, and in an earlier test by 38 in VN."}, "notes": ["The spectrum is that of independent particles, without local fields or spin–orbit coupling. The free electrons' damping isn't calculated, but taken as 0.1 eV. The transitions between bands are smeared by 0.1 eV, and their lifetimes, which would smooth peaks and dips, are left out.", "A reflectance is a flat surface's at normal incidence, and the colour is that of its mirror reflection in daylight. They and ε are means over polarisations. The film is free-standing and has that mean ε, and the sunlight is AM1.5G. The sphere is far smaller than the wavelength, and a value for a range is a mean over photon energy.", "The lowest plasmon is taken as the first energy at which ε₁ rises through zero with an ε₂ under 2, or under 5 if that zero is sharp. The strongest peak of energy loss can lie far higher. Over 8 eV ε₁ often grazes zero, so the plasmon can be many eV wide, and another zero could have counted. Its energy hasn't been tested against measurement."], "structure": {"cell": {"a": 4.741, "c": 11.102}, "sites": [["Ba", "2g", 0, 0.5, 0.2663], ["Y", "1a", 0, 0, 0], ["Pt", "1c", 0.5, 0.5, 0.5], ["Pt", "1d", 0, 0, 0.5], ["Pt", "2g", 0, 0.5, 0.8604], ["Sn", "1b", 0.5, 0.5, 0], ["Sn", "2g", 0, 0.5, 0.6168]], "relaxed_in": "r²SCAN", "starting_structure": "a calculated one from the Alexandria database"}, "values": {"unscreened_plasma_energy_of_free_electrons_eV": 3.35, "least_unscreened_plasma_energy_over_polarisations_eV": 2.27, "polarisation_of_plasmon_and_onset": "across c", "lowest_plasmon_eV": 12.05, "interband_onset_eV": null, "reflectance_percent": {"450 nm": 40, "550 nm": 42, "633 nm": 56, "650 nm": 57}, "permittivity_at_633_nm": {"ε1": -5.6, "ε2": 11}, "interband_ε2": {"0.5 eV": 58, "0.75 eV": 42, "1 eV": 23, "1.25 eV": 20, "1.5 eV": 21, "2 eV": 9.7, "3 eV": 9.0, "5 eV": 6.2}, "plasmonic_quality_−ε1/ε2_at_633_nm": 0.52, "colour_CIELAB": {"L*": 72, "a*": 9, "b*": 6, "C*": 11}, "sunlight_absorbed_by_an_opaque_piece_percent": 46, "daylight_through_a_10_nm_film_percent": 43, "width_of_hyperbolic_range_eV": 0.0, "absorption_of_a_small_sphere_in_water_um2_per_um3": {"400 to 700 nm": 22, "700 to 1350 nm": 7.3}, "mean_interband_ε2_from_800_to_2500_nm": 30}, "ground_state": {"method": "r²SCAN", "program": "dft", "energy_above_hull_meV_per_atom": 76, "magnetic_order": "none"}, "notes_on_the_results": {"notes": ["The free electrons' plasma energy is 3.35 eV (3.8 across c and 2.3 along c). The plasmon is given for light polarised across c, where the crystal conducts best. That polarisation's ε₁ first rises through zero at 1.38 eV, but with an ε₂ of 13 that is too damped to count as a plasmon. The lowest zero that is sharp, or has little loss, is the plasmon at 12.05 eV.", "For light polarised across c, the ε₂ of the transitions between bands is already over 1 at 0.3 eV, the lowest energy that is looked at, so no onset is given. A clear window, in which it stays under 1 just above the plasmon, is looked for only where the plasmon lies under 5 eV.", "At 633 nm, by axis, ε is −1.4 + 11i across c and −14 + 10i along c. Depending on the polarisation, it reflects 47% across c and 75% along c, a contrast of 29 points by the unrounded values.", "The absorption of a small sphere of it in water has no strong, clear peak between 0.5 and 5 eV, but rises to 66 μm² per μm³ by 5 eV. The sphere's plasmon needs ε₁ near −3.5 and a small ε₂.", "From 4.07 eV to 5.04 eV, ε₁ is negative for one polarisation and positive for another, and that is the widest of several such stretches. But to count as hyperbolic it has to be larger in size than ε₂ in both, and no such range is 0.05 eV wide. Within that stretch it comes nearest at 4.52 eV, where ε is −0.59 + 7.5i across c and 0.56 + 6.4i along c."]}, "run_times": {"this_property": ["r²SCAN single point with independent-particle optics (10 atoms, 256 k-points, 128-point k-mesh for the optics, 181 bands, k·p interpolation between the k-points): 2.5 min on 4 vCPUs (Intel Xeon)."]}}